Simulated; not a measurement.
{"material": "Fd-3m SrPd₂(111) on P-31m Ta₂N(0001)", "family": "joints between two conductors", "design": {"substrate": "Ta2N", "film": "SrPd2", "fit": 1}, "method": "One abrupt interface between two stoichiometric slabs in vacuum, at 0 K, with the film strained to the substrate. Indices are on the axes of each space group's standard setting. Each crystal was relaxed beforehand in r²SCAN+rVV10 in VASP. The learned potential PET-MAD ranked its faces and endings, and with D3 chose the arrangement, and but for magnetic metals and some other magnets set the film's thinning and inner displacements and each slab's far face, which DFT holds as they are. r²SCAN+rVV10 in our DFT code (PAW, 480 eV, dipole correction) relaxed up to 6 Å on each side of the interface, and the same atoms of each slab alone, for up to three pairs of endings. The values are those of the pair with the highest work of separation less the cost of its two cuts, which is the potential's less what the bare slabs gain in DFT.", "check_against_measurements": {"summary": "The works were compared with published values for 30 pairs. The 6 pairs of solid elements, whose values rest on estimated surface energies, were 0.27 J/m² off (root mean square), but the 24 of a metal on a carbide, nitride or boride, mostly measured as liquid drops and then raised by 28% (the median by which the solid metals' calculated surface energies exceed their liquids' measured surface tensions), were 1.3 J/m² too high on average, and their differences hardly beat predicting none (1.15 against 1.26 J/m²). The work functions of 41 faces, nearly all of elements, were 0.31 eV off, and 0.11 eV too low on average. Works between other compounds, and the distance, are unchecked. About a fifth of the library was added after this comparison: most of its magnets, ordered alloys and semimetals, every crystal of over 24 atoms, and those with Pr, Nd or a noble gas.", "properties": {"work of separation": {"bar": "missed, with an error in a change of 1.18 J/m², against a bar of 0.45 and 1.44 for predicting no change", "least_change_taken_as_resolved": "1.45 J/m²"}, "contact potential": {"bar": "missed, with an error in a change of 0.41 eV, against a bar of 0.30 and 0.82 for predicting no change", "least_change_taken_as_resolved": "0.45 eV"}}}, "warnings": ["Nothing tests how far the two crystals would react in time, or whether this interface could be grown. Other faces, endings or oxygen contents can give very different values."], "substrate": {"formula": "Ta2N", "space_group": "P-31m", "lattice_lengths_A": [5.279, 5.279, 4.923], "face": "(0001)", "cells_in_the_ending": 1, "outer_planes_before_relaxing": "Ta₃, N at 1.2 Å, Ta₃ at 2.4 Å", "on_the_relaxed_bare_face": "each element's outermost atom lies at a depth of 0.0 Å for Ta and 1.1 Å for N", "bare_work_function_eV": 4.92}, "film": {"formula": "SrPd2", "space_group": "Fd-3m", "lattice_lengths_A": [7.834, 7.834, 7.834], "face": "(111)", "cells_in_the_ending": 1, "outer_planes_before_relaxing": "Pd, Sr at 0.6 Å, Pd₃ at 2.3 Å", "on_the_relaxed_bare_face": "each element's outermost atom lies at a depth of 0.0 Å for Pd and 0.2 Å for Sr", "note": "The lattice lengths are the unstrained crystal's, and the bare levels the strained film's.", "bare_work_function_eV": 3.07}, "fit": "1 cell of SrPd₂(111) on 1 of Ta₂N(0001), with [1-10] along [11-20], in 24.1 Å² and 45 atoms; the film is strained by −4.7% and −4.7% in the plane and +4.7% along its normal", "values": {"work_of_separation_J_per_m2": 2.99, "shortest_distance_across_A": 2.72, "contact_potential_eV": -1.85}, "standard_errors": {}, "definitions": {"work_of_separation_J_per_m2": "The energy to part the interface into two relaxed slabs, with the film still strained.", "shortest_distance_across_A": "The shortest distance between an atom of the substrate and one of the film.", "contact_potential_eV": "The film's work function less the substrate's, on the bare faces that join."}, "search": ["the learned potential PET-MAD, with D3's dispersion, relaxed 64 placings of 6 pairs of endings, and has a work of separation of 3.03 J/m² for this one", "Ta₂N ends, before relaxing and in one cell of its face, in Ta₃, N at 1.2 Å, Ta₃ at 2.4 Å", "SrPd₂ ends, before relaxing and in one cell of its face, in Pd, Sr at 0.6 Å, Pd₃ at 2.3 Å"], "other_endings": ["in the same DFT with Ta₂N ending in N, Ta₃ at 1.2 Å, N at 2.5 Å (the cut goes through a plane of N₂, and leaves it partly filled, with N), which ranks 0.19 J/m² behind: contact potential −1.77 eV and work of separation 2.56 J/m², with a bare work function of 4.84 eV for Ta₂N and Pd–Ta nearest across (its joined cell's furthest atom, of N, moved 0.29 Å)", "in the same DFT with Ta₂N ending in N₂, Ta₃ at 1.2 Å, N at 2.5 Å, which ranks 0.97 J/m² behind: contact potential −1.81 eV and work of separation 2.00 J/m², with a bare work function of 4.89 eV for Ta₂N and Pd–N nearest across (its joined cell's furthest atom, of N, moved 0.24 Å)"], "bonding": "shortest distance across 2.72 Å (Pd–Ta, the film's atom first); contacts within 1.17 times their covalent radii and 0.7 Å of both atoms' shortest: Pd–Ta 12.4 per nm² at 2.72–2.74 Å, Sr–Ta 12.4 per nm² at 3.39–3.40 Å", "structure": {"cell_A": [[5.279, 0.0, 0.0], [-2.64, 4.572, 0.0], [0.0, 0.0, 43.2]], "symbols": "N N Ta Ta Ta N Ta Ta Ta N N Ta Ta Ta N Ta Ta Ta N N Ta Ta Ta N Ta Ta Ta Sr Pd Pd Pd Sr Pd Sr Pd Pd Pd Sr Pd Sr Pd Pd Pd Sr Pd", "substrate_atoms": 27, "positions_from_the_learned_potential_A": [[2.64, 1.53, 7.19], [0.0, 3.05, 7.18], [1.8, 0.0, 8.13], [-0.9, 1.56, 8.13], [1.74, 3.02, 8.13], [0.0, 0.0, 9.36], [0.88, 4.57, 10.55], [3.52, 3.04, 10.55], [0.88, 1.53, 10.55], [2.64, 1.53, 11.79], [-0.0, 3.05, 11.79], [1.76, -0.0, 13.04], [-0.88, 1.52, 13.04], [1.76, 3.05, 13.04], [0.0, 0.0, 14.25], [0.88, 4.57, 15.47], [3.52, 3.05, 15.47], [0.88, 1.52, 15.47], [2.64, 1.53, 16.72], [-0.0, 3.05, 16.72], [-0.89, 4.57, 17.95], [4.4, 1.51, 17.95], [1.76, 3.06, 17.96], [0.0, 0.01, 19.15], [3.48, 0.02, 20.35], [-1.74, 3.03, 20.36], [0.9, 1.57, 20.35], [-0.0, 0.03, 36.02], [-1.33, 2.31, 34.28], [2.64, 0.04, 34.28], [1.32, 2.31, 34.28], [-0.0, 0.03, 32.57], [-0.0, 3.08, 31.93], [2.64, 1.55, 31.29], [1.32, 3.84, 29.59], [-0.0, 1.55, 29.59], [-1.32, 3.84, 29.59], [2.64, 1.55, 27.86], [-0.0, 0.03, 27.26], [-0.0, 3.07, 26.61], [1.32, 0.79, 24.92], [2.64, 3.07, 24.92], [3.96, 0.78, 24.92], [0.01, 3.06, 23.25], [2.65, 1.54, 22.44]], "relaxed_positions_A": [[2.64, 1.53, 7.19], [0.0, 3.05, 7.18], [1.8, 0.0, 8.13], [-0.9, 1.56, 8.13], [1.74, 3.02, 8.13], [0.0, 0.0, 9.36], [0.88, 4.57, 10.55], [3.52, 3.04, 10.55], [0.88, 1.53, 10.55], [2.64, 1.53, 11.79], [-0.0, 3.05, 11.79], [1.76, 0.0, 13.04], [-0.88, 1.52, 13.04], [1.76, 3.05, 13.04], [0.0, 0.0, 14.25], [0.88, 4.58, 15.46], [3.52, 3.05, 15.46], [0.88, 1.53, 15.46], [2.64, 1.53, 16.71], [0.0, 3.05, 16.71], [-0.89, 4.58, 17.95], [4.41, 1.52, 17.95], [1.77, 3.05, 17.95], [-0.0, 0.0, 19.16], [3.45, -0.01, 20.32], [-1.72, 3.01, 20.33], [0.9, 1.57, 20.34], [-0.01, 0.02, 36.06], [-1.33, 2.31, 34.33], [2.63, 0.03, 34.33], [1.32, 2.3, 34.33], [-0.01, 0.02, 32.62], [-0.01, 3.07, 31.98], [2.63, 1.54, 31.34], [1.32, 3.83, 29.64], [-0.01, 1.55, 29.64], [-1.33, 3.83, 29.64], [2.64, 1.54, 27.89], [-0.0, 0.02, 27.31], [0.0, 3.07, 26.66], [1.32, 0.79, 24.96], [2.65, 3.07, 24.95], [3.96, 0.78, 24.96], [-0.0, 3.07, 23.25], [2.64, 1.53, 22.43]], "largest_force_eV_per_A": 0.046}, "run_times": ["structure search with the learned potential PET-MAD and D3 (45 atoms): 135 s on 16 vCPUs (AMD EPYC).", "r²SCAN+rVV10 relaxation of a slab in our DFT code, 3 runs (18 to 45 atoms): 78 to 440 s each on 16 vCPUs (AMD EPYC).", "r²SCAN+rVV10 single point of a slab in our DFT code, 3 runs (18 to 45 atoms): 88 to 320 s each on 16 vCPUs (AMD EPYC).", "r²SCAN+rVV10 relaxation of a slab in our DFT code, 4 runs (27 to 45 atoms): 40 to 136 s each on 16 vCPUs (AMD EPYC, Intel Xeon).", "r²SCAN+rVV10 single point of a slab in our DFT code, 4 runs (27 to 45 atoms): 26 to 143 s each on 16 vCPUs (AMD EPYC, Intel Xeon)."]}